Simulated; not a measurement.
{"formula": "CePd2As2", "space_group": "I4/mmm", "property": "magnetic moments under pressure", "method": {"name": "r²SCAN, from cells of slightly less and more volume with the shape and atoms relaxed, at 0 K", "program": "dft", "known_error": "In our tests of r²SCAN on three strongly magnetic metals, the net moment's fall with pressure was within 12% of the measured one in two of them, but three times too small in YFe₂, and in 29 crystals whose d ln m/d ln V was 1 or more, another meta-GGA found no magnetic order in half, and typically differed by a factor of two in the rest."}, "notes": ["The remaining notes are on the crystal's structure and ground state.", "A real form can lie above another if it is made at high pressure or temperature. DFT can also misrank two forms, as r²SCAN puts rutile above anatase, and hcp Co above bcc.", "r²SCAN leaves the 4f electron of trivalent Ce at the Fermi level, which can make an insulator a metal. A partly filled 4f shell has several states in r²SCAN, and a calculation can end in one that is up to 0.1 eV per atom above the lowest.", "r²SCAN can give a metal moments that are too large, or that the real one lacks, and can choose the wrong order."], "caution": "Some of these results are doubtful; see the notes after them.", "structure": {"cell": {"a": 4.273, "c": 10.521}, "sites": [["Ce", "2a", 0, 0, 0], ["Pd", "4d", 0, 0.5, 0.25], ["As", "4e", 0, 0, 0.3812]], "relaxed_in": "r²SCAN", "starting_structure": "a calculated one from the Materials Project"}, "values": {"log_moment_slope_with_log_volume": 0.75, "hydrostatic_bulk_modulus_GPa": 108}, "ground_state": {"method": "r²SCAN", "program": "dft", "energy_above_hull_meV_per_atom": 28, "magnetic_order": "ferromagnetic", "kind_of_order_is_decided_in_this_method": false}, "notes_on_the_results": {"notes": ["With 2% less and more volume (steps of 0.02 in ln V), and the shape and atoms relaxed, in the same magnetic order, the pressure changes by +2.27 and −2.06 GPa, which is a bulk modulus of 108 GPa. Each 1% of volume changes a by 0.40% and c by 0.19%.", "The integral of the spin density's size, which is 0.21 μB per atom, changes by −1.63% when squeezed and by +1.38% when stretched, so d ln m/d ln V is 0.75. The net moment changes by −0.012 and +0.015 μB per formula unit.", "Its elastic constants didn't settle whether the structure is mechanically stable, and these results are for it with its symmetry kept.", "The remaining notes are on the crystal's structure and ground state.", "Another structure of this formula, one built by analogy with a form of CeNi₂As₂, in space group P4/nmm, lies 24 meV per atom below the crystal.", "The magnetic order is undecided, since the lowest states are too close to rank with confidence.", "The magnetic order is in doubt, since the runs that ranked the orders may have filled the orbitals differently."]}, "run_times": {"this_property": ["r²SCAN relaxation in a fixed cell, 6 runs (5 atoms, 864 k-points, spin-polarised): from 38 s (1 step) to 1.8 min (3 steps) on 16 vCPUs (AMD EPYC), summing to 5.9 min."]}}